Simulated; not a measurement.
{"formula": "Cs2ZnSn3Se8", "space_group": "P2_12_12_1", "property": "relaxed structure and ground state", "method": {"name": "LDA", "program": "dft", "in_general": "The crystal is relaxed with density functional theory in a plane-wave PAW code, using LDA, the local density approximation, with spin. DFT starts from a learned potential's guess (PET-MAD or PET-OMat) where that lies near the starting structure, and from the starting structure too where the guess goes far. A few collinear magnetic orders are tried wherever a moment survives, and the relaxation keeps the starting symmetry unless such an order lowers it. All this is at 0 K, for perfectly ordered crystals, without zero-point energy, spin–orbit coupling, a Hubbard U or long-range dispersion forces.", "caveats": ["Its PAW files were made for PBE, and in tests two programs' LDA formation energies typically differed by 0.01 eV per atom, and by 0.02 in oxides."]}, "values": {"volume_Å3_per_atom": 29.88, "density_g_per_cm3": 5.24, "formation_energy_eV_per_atom": -0.639, "band_gap_eV": 0.86, "least_direct_gap_eV": 0.86, "magnetic_order": "none"}, "structure": {"cell": {"a": 7.658, "b": 12.11, "c": 18.044}, "sites": [["Cs", "4a", 0.215, 0.1803, 0.1586], ["Cs", "4a", 0.2478, 0.1185, 0.5512], ["Zn", "4a", 0.0139, 0.9995, 0.3438], ["Sn", "4a", -0.0018, 0.4896, 0.6505], ["Sn", "4a", 0.2209, 0.4219, 0.9849], ["Sn", "4a", 0.2447, 0.4381, 0.3211], ["Se", "4a", 0.0147, 0.1288, 0.9578], ["Se", "4a", 0.0193, 0.131, 0.7429], ["Se", "4a", 0.0429, 0.8872, 0.2319], ["Se", "4a", 0.049, 0.8713, 0.4468], ["Se", "4a", 0.2313, 0.6245, 0.1584], ["Se", "4a", 0.2216, 0.3555, 0.8503], ["Se", "4a", 0.2373, 0.629, 0.9561], ["Se", "4a", 0.2428, 0.1384, 0.3517]], "relaxed_in": "LDA", "starting_structure": "a measured one from the Crystallography Open Database", "before_relaxation": {"space_group": "P2_12_12_1", "cell": {"a": 7.815, "b": 12.653, "c": 18.375}, "sites": [["Cs", "4a", 0.2308, 0.1818, 0.1561], ["Cs", "4a", 0.2489, 0.1285, 0.5534], ["Zn", "4a", 0.015, 0.9987, 0.3469], ["Sn", "4a", 0.0018, 0.4866, 0.6508], ["Sn", "4a", 0.2285, 0.4298, 0.9851], ["Sn", "4a", 0.2385, 0.4483, 0.3186], ["Se", "4a", 0.0099, 0.1189, 0.9552], ["Se", "4a", 0.0125, 0.1146, 0.7405], ["Se", "4a", 0.0327, 0.8893, 0.2356], ["Se", "4a", 0.0377, 0.8777, 0.4527], ["Se", "4a", 0.2321, 0.62, 0.1561], ["Se", "4a", 0.2399, 0.357, 0.8555], ["Se", "4a", 0.2422, 0.6245, 0.9492], ["Se", "4a", 0.2482, 0.1313, 0.3517]]}}, "measured": ["Measured at an unlisted temperature: a = 7.815 Å, b = 12.653 Å and c = 18.375 Å (Morris et al., Chemistry of Materials, 2013; COD 4001812). The relaxed volume is 7.9% smaller. In the measured cell, the relaxed fractional coordinates put every atom within 0.22 Å of its measured place."], "notes_on_the_results": {"notes": ["Relaxed Cs₂ZnSn₃Se₈: space group P2_12_12_1, 56 atoms in the primitive cell, 29.88 Å³ per atom, 5.24 g/cm³", "Neighbours: Cs1 has 10 Se at 3.53 to 4.27 Å, 1 Cs at 4.11 Å, 2 Zn at 4.24 and 4.28 Å and 2 Sn at 4.29 Å [1 more Se at 4.55 Å]. Cs2 has 9 Se at 3.51 to 3.95 Å. Zn has 4 Se (1 at 2.41, 1 at 2.43 and 2 at 2.44 Å) [ZnSe₄ tetrahedron, angles 97 to 120°]. Sn1, Sn2 and Sn3 have 4 Se at 2.48 to 2.58 Å [SnSe₄ tetrahedron, angles 96 to 119°]. Se1 and Se7 have 2 Sn at 2.55 to 2.58 Å (83 to 97° apart) and 3 Cs at 3.51 to 3.98 Å. Se2 and Se6 have 2 Sn at 2.54 to 2.58 Å (84 to 94° apart) and 2 Cs at 3.72 to 3.91 Å. Se3 and Se4 have 1 Zn at 2.44 Å, 1 Sn at 2.48 Å (Zn–Se–Sn 96 to 97°) and 3 Cs at 3.61 to 4.27 Å. Se5 has 1 Zn at 2.41 Å, 1 Sn at 2.49 Å (Zn–Se–Sn 107°) and 1 Cs at 3.67 Å. Se8 has 1 Zn at 2.43 Å, 1 Sn at 2.50 Å (Zn–Se–Sn 98°) and 2 Cs at 3.53 and 3.61 Å. The shortest Sn–Sn distance is 3.42 Å and Zn–Sn 3.65 Å.", "DFT ends in this structure both from the starting structure and from a learned potential's guess.", "Formation energy: −0.639 eV per atom, from bcc Cs (space group Im-3m), hcp Zn (space group P6_3/mmc), white Sn (space group I4_1/amd; LDA puts this form 18 meV per atom lower than grey Sn) and trigonal Se (space group P3_121).", "Magnetism: no moments survive from a start with parallel spins.", "Band gap (LDA): 0.86 eV, direct, at Γ."]}, "run_times": {"this_calculation": ["The learned potential PET-MAD, first guess at the structure, which DFT may not use (56 atoms): 26 s on 4 vCPUs (AMD EPYC).", "LDA single point, 5 runs (56 atoms): from 37 s (32 k-points) to 76 s (30 k-points) on 16 vCPUs, summing to 4.5 min.", "LDA relaxation, 4 runs (56 atoms): from 40 s (4 k-points, 7 steps) to 85 s (8 k-points, 2 steps) on 16 vCPUs, summing to 4.5 min.", "LDA single point with band energies, 2 runs (56 atoms, 16 k-points): 69 s (bands at 7 k-points) and 4.2 min (bands at 80 k-points) on 16 vCPUs (Intel Xeon).", "Together these used 3.8 vCPU-hours."]}}